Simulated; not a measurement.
{"material": "amorphous Zr₉₁Al₉ oxynitride with 23% N", "family": "amorphous high-κ oxides", "design": {"base": "Zr", "second": "Al", "second_percent": 9, "third": null, "third_percent": 0, "fourth": null, "fourth_percent": 0, "nitrogen": 23}, "nominal_atomic_percent": {"Al": 3.27, "N": 14.65, "O": 49.03, "Zr": 33.05}, "method": "One cell of this glass, which learned potentials quenched from the melt and DFT then relaxed. One cell's values scatter about the glass's. Springs kept the hot anions from pairing. So fast a quench leaves more disorder than a real glass has, and the composition may really crystallise or unmix. VASP then calculated the cells in r²SCAN+rVV10 at one k-point, without spin. A cell counts as relaxed if no force is over 0.15 eV/Å. A learned potential proposes how the ions follow a strain or a field, and directions in which it slides are pinned. That can leave one cell's modulus a fifth too high. The moduli are Voigt's averages, an upper bound. Neighbours are counted within 1.32 times the cation's usual distance to its three nearest anions, and their means are over the cations. The mean bond length averages each kind of bond's median. The formation energy is from the elements' crystals and molecules, whose runs had their own cutoff and k-meshes, with no correction. The electrons' responses are plain r²SCAN's. The spectrum is of independent electrons on a finer mesh, with the empty bands raised by HSE06's shift. Tauc's line is fitted where α is 30,000 to 200,000 per cm, and no gap is given where it ends well below the cells' lowest transitions. The index is at 633 nm, from ε∞ in a finite field, with that spectrum's dispersion.", "check_against_measurements": {"summary": "Against measurements on dense films and bulk glasses of oxides and oxynitrides, this method's mean error, and its root-mean-square error in a change, were: density 1% low and 5% (45 cases); Young's modulus 18% low and 21% (29 cases); index 1% high and 3% (34 cases); dielectric constant κ 3% low and 37% (76 cases); Tauc gap 13% low and 23% (31 cases, and 1 with no value). Over amorphous materials of all sorts, they were 1% high and 2% for 50 bond lengths, and 1% high and 13% for 53 coordination numbers. No formation energy or thermal conductivity was compared.", "properties": {"density": {"bar": "met", "least_change_taken_as_resolved": "12%"}, "Young's modulus": {"bar": "missed, with an error in a change of 21% (23% among films), against a bar of 11% and 64% for predicting no change", "least_change_taken_as_resolved": "26%"}, "refractive index": {"bar": "missed, with an error in a change of 4.1% among films, against a bar of 3.5% and 19% for predicting no change", "least_change_taken_as_resolved": "7%"}, "dielectric constant κ": {"bar": "missed, with an error in a change of 37% (45% among films), against a bar of 15% and 90% for predicting no change", "least_change_taken_as_resolved": "57%"}, "Tauc gap": {"bar": "missed, with an error in a change of 23%, against a bar of 9% and 39% for predicting no change", "least_change_taken_as_resolved": "26%"}, "mean bond length": {"bar": "missed, with an error in a change of 2.7% among films, against a bar of 2% and 22% for predicting no change", "least_change_taken_as_resolved": "4%"}, "mean coordination number": {"bar": "missed, with an error in a change of 13% (15% among films), against a bar of 10% and 69% for predicting no change", "least_change_taken_as_resolved": "17%"}}}, "known_limit": "In the comparison with measurements, five of nine films with much La or Zr had a calculated κ of 1.6 to 1.8 times the measured one, though two of LaLuO₃ had a third too little. So a rise in κ that comes from adding either may not be real.", "atoms_in_the_cell": {"Al": 3, "N": 15, "O": 50, "Zr": 34}, "density_g_per_cm3": 5.455, "youngs_modulus_gpa": 156.05, "mean_coordination": 6.189, "mean_bond_length_angstrom": 2.133, "formation_energy_ev_per_atom": -3.124, "static_dielectric_constant": 24.135, "refractive_index": 2.369, "tauc_gap_ev": 3.564, "bulk_modulus_gpa": 129.485, "shear_modulus_gpa": 60.059, "electronic_dielectric_constant": 5.318, "hse06_gap_between_levels_at_gamma_ev": 3.715, "failures": [], "structure_from_the_learned_potential": {"cubic_cell_side_angstrom": 10.844, "positions_angstrom": {"Al": [[8.703, 6.481, 2.202], [0.764, 10.777, 1.865], [5.459, 2.157, 5.612]], "N": [[4.072, 6.866, 10.282], [4.761, 1.1, 10.501], [1.643, 4.566, 4.313], [7.094, 4.768, 10.568], [0.541, 0.916, 6.281], [1.422, 6.104, 1.77], [4.042, 6.599, 2.207], [8.738, 8.326, 2.855], [5.85, 10.497, 8.272], [5.681, 8.221, 5.223], [1.812, 3.968, 7.077], [8.946, 3.634, 4.332], [3.257, 9.7, 4.842], [9.444, 6.983, 0.527], [7.144, 2.281, 9.997]], "O": [[1.461, 4.369, 9.781], [10.398, 5.754, 6.697], [2.819, 10.269, 7.424], [7.679, 4.917, 7.808], [7.579, 0.204, 1.331], [10.026, 6.187, 3.516], [1.06, 8.172, 6.796], [2.384, 6.325, 7.888], [0.689, 10.249, 3.529], [5.787, 0.375, 5.512], [6.709, 7.413, 10.837], [3.772, 2.386, 5.307], [9.715, 3.065, 6.789], [9.525, 7.624, 8.723], [4.241, 8.101, 7.651], [0.523, 9.083, 1.275], [5.687, 9.605, 0.285], [6.629, 5.066, 5.169], [8.406, 9.554, 10.456], [10.383, 2.494, 9.458], [5.135, 4.224, 2.168], [6.671, 2.403, 6.923], [8.192, 6.952, 5.722], [4.252, 2.625, 8.155], [10.615, 1.092, 1.014], [6.658, 7.307, 8.244], [10.228, 8.785, 5.023], [6.908, 6.3, 2.416], [2.229, 0.662, 1.208], [4.984, 1.215, 2.273], [6.323, 2.583, 4.171], [9.636, 4.92, 9.641], [6.416, 9.645, 3.096], [4.637, 4.104, 10.247], [2.561, 3.365, 1.438], [0.445, 9.785, 8.936], [3.307, 9.474, 10.01], [1.726, 7.56, 4.298], [4.96, 5.106, 7.69], [8.754, 0.532, 8.427], [8.727, 4.667, 1.975], [1.82, 1.411, 9.309], [7.298, 2.645, 1.822], [3.29, 9.059, 2.153], [3.809, 6.312, 5.345], [10.717, 3.772, 1.057], [8.304, 0.418, 4.633], [0.391, 2.315, 3.871], [8.23, 9.381, 6.558], [1.188, 7.407, 10.086]], "Zr": [[1.209, 2.333, 0.266], [3.906, 7.943, 3.92], [1.854, 6.074, 5.877], [5.296, 8.329, 9.468], [10.218, 8.712, 10.374], [2.947, 4.863, 2.654], [6.956, 0.272, 10.088], [6.823, 0.871, 3.1], [0.297, 5.722, 0.139], [8.023, 6.332, 9.555], [5.445, 5.882, 0.745], [0.052, 8.096, 3.149], [7.431, 8.94, 1.377], [5.468, 2.711, 0.72], [9.744, 7.837, 6.761], [1.357, 9.864, 5.468], [9.753, 1.802, 5.077], [7.687, 8.818, 4.61], [8.621, 3.426, 0.185], [3.23, 4.589, 8.631], [2.294, 8.362, 8.499], [1.901, 2.76, 5.446], [5.807, 6.526, 6.45], [4.054, 10.67, 1.163], [4.598, 9.713, 6.327], [2.729, 7.593, 0.86], [10.82, 0.794, 8.32], [3.708, 0.814, 8.822], [7.351, 0.311, 7.02], [6.226, 3.635, 8.621], [8.578, 4.845, 5.964], [7.016, 4.28, 3.227], [10.607, 4.23, 3.119], [0.017, 4.09, 8.149]]}}, "structure_relaxed_by_dft": {"cubic_cell_side_angstrom": 10.847, "positions_angstrom": {"Al": [[8.707, 6.485, 2.2], [0.776, 10.765, 1.872], [5.457, 2.173, 5.622]], "N": [[4.048, 6.849, 10.251], [4.738, 1.107, 10.49], [1.645, 4.569, 4.307], [7.113, 4.792, 10.559], [0.521, 0.905, 6.291], [1.413, 6.108, 1.782], [4.034, 6.599, 2.185], [8.76, 8.345, 2.84], [5.838, 10.497, 8.276], [5.71, 8.239, 5.238], [1.816, 3.98, 7.078], [8.946, 3.619, 4.329], [3.278, 9.679, 4.84], [9.444, 6.978, 0.517], [7.11, 2.295, 10.04]], "O": [[1.459, 4.353, 9.784], [10.404, 5.766, 6.702], [2.818, 10.26, 7.42], [7.67, 4.951, 7.796], [7.561, 0.202, 1.325], [10.017, 6.191, 3.514], [1.059, 8.164, 6.797], [2.379, 6.327, 7.89], [0.695, 10.241, 3.535], [5.777, 0.395, 5.527], [6.685, 7.415, 10.833], [3.765, 2.382, 5.33], [9.729, 3.061, 6.785], [9.546, 7.635, 8.744], [4.247, 8.099, 7.655], [0.584, 9.062, 1.28], [5.691, 9.624, 0.254], [6.649, 5.067, 5.162], [8.424, 9.536, 10.481], [10.37, 2.495, 9.475], [5.132, 4.227, 2.17], [6.672, 2.42, 6.932], [8.191, 6.968, 5.739], [4.237, 2.655, 8.167], [10.612, 1.033, 0.975], [6.682, 7.349, 8.247], [10.216, 8.777, 5.015], [6.912, 6.319, 2.412], [2.225, 0.677, 1.227], [4.975, 1.201, 2.268], [6.31, 2.584, 4.175], [9.637, 4.925, 9.63], [6.419, 9.64, 3.107], [4.656, 4.114, 10.261], [2.568, 3.364, 1.405], [0.424, 9.78, 8.92], [3.276, 9.441, 10.055], [1.732, 7.575, 4.312], [4.972, 5.129, 7.712], [8.698, 0.543, 8.488], [8.728, 4.672, 1.984], [1.804, 1.396, 9.293], [7.296, 2.649, 1.842], [3.323, 9.064, 2.162], [3.829, 6.32, 5.347], [10.711, 3.752, 1.055], [8.295, 0.396, 4.637], [0.385, 2.316, 3.856], [8.263, 9.402, 6.589], [1.178, 7.393, 10.087]], "Zr": [[1.196, 2.316, 0.253], [3.946, 7.932, 3.917], [1.874, 6.083, 5.879], [5.298, 8.337, 9.463], [10.242, 8.731, 10.394], [2.951, 4.851, 2.645], [7.016, 0.272, 10.082], [6.812, 0.878, 3.102], [0.296, 5.713, 0.137], [8.043, 6.362, 9.559], [5.433, 5.875, 0.716], [0.057, 8.086, 3.155], [7.403, 8.935, 1.384], [5.452, 2.695, 0.729], [9.757, 7.853, 6.783], [1.376, 9.843, 5.466], [9.754, 1.788, 5.064], [7.744, 8.839, 4.609], [8.614, 3.442, 0.187], [3.241, 4.611, 8.655], [2.299, 8.35, 8.5], [1.894, 2.768, 5.447], [5.852, 6.533, 6.464], [4.041, 10.667, 1.146], [4.616, 9.715, 6.333], [2.722, 7.614, 0.852], [10.802, 0.799, 8.335], [3.708, 0.832, 8.803], [7.356, 0.314, 7.021], [6.23, 3.649, 8.615], [8.599, 4.85, 5.964], [7.006, 4.286, 3.229], [10.604, 4.225, 3.116], [0.016, 4.092, 8.15]]}}, "run_times": ["melt and quench on the learned potential PET-MAD-S 1.6 (with VASP's single points, to correct its pressure), 6 runs (99 to 102 atoms): 6,214 to 12,239 s each on 4 vCPUs (AMD EPYC).", "r²SCAN+rVV10 relaxation in VASP, 6 runs (99 to 102 atoms): 265 to 603 s each on 16 vCPUs (AMD EPYC, Intel Xeon).", "r²SCAN response to a field in VASP, 4 runs (99 to 102 atoms): 1,186 to 2,412 s each on 16 vCPUs (AMD EPYC, Intel Xeon).", "r²SCAN+rVV10 force constants in VASP, 4 runs (99 to 102 atoms): 496 to 761 s each on 16 vCPUs (AMD EPYC).", "r²SCAN+rVV10 elastic constants in VASP, 6 runs (99 to 102 atoms): 742 to 1,518 s each on 16 vCPUs (AMD EPYC, Intel Xeon).", "HSE06 levels in VASP, 4 runs (99 to 102 atoms): 193 to 289 s each on 16 vCPUs (AMD EPYC, Intel Xeon).", "r²SCAN optical spectrum in VASP, 4 runs (99 to 102 atoms): 682 to 1,298 s each on 16 vCPUs (AMD EPYC, Intel Xeon)."]}